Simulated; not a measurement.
{"formula": "Tl3Bi2InS6", "space_group": "C2/m", "property": "orbital make-up of the electronic states", "method": {"name": "r²SCAN+rVV10, with Löwdin's projections of the states", "program": "our DFT code", "known_error": "In our tests on 61 crystals, our DFT code and VASP agreed within 0.05 eV on a centre and 1 point on a share nine times in ten, but another choice of orbitals often changes a share by 10 to 60% of itself, and typically moves a centre by 0.1 eV, or by 0.3 for an early metal's d and 0.7 for a metal's p."}, "notes": ["Our DFT code projects the states on free atoms' orbitals, made orthogonal by Löwdin's method, and our own script averages over energy, so counts and shares are approximate.", "A shell's centre is the mean energy of the middle 80% of its filled states, over all its element's atoms, and its marks are the means around their 10% and 90% points. Its count includes its share of the bonds, so a formally empty shell has one too.", "Energies are from the valence-band top, and states are counted down to −17 eV. A shell may have gaps between its marks, so its centre is a mean and needn't be a level. Weight in a distant band can pull a mark far out, and the centre too.", "The shares of the highest filled and the lowest empty state are means over any states that are degenerate with them. Those within 0.3 eV can differ, since a flatter band nearby can outweigh that state.", "The rest of the states lies in shells that aren't named, such as most elements' outer s, or in no orbital, as between the atoms.", "These states are calculated without spin–orbit coupling, which would split Bi 6p, In 5p and Tl 6p, and could mix or swap the make-up of the band edges.", "The remaining notes are on the crystal's structure and ground state.", "The ground state's two gaps alone don't show whether spin–orbit coupling has inverted the bands.", "Without spin–orbit coupling, the gap in r²SCAN+rVV10 of a compound of Pb, Bi or Po can be far wider than the real one, as it is in PbTe and Bi₂Te₃.", "With spin–orbit coupling a gap in r²SCAN+rVV10 is usually too narrow, unless the bands are inverted, so it needn't be nearer the real one than the gap without."], "values": {"filled_shells": {"Tl 6s": {"electrons_per_atom": 1.9, "centre_eV": -4.39, "lower_mark_eV": -6.1, "upper_mark_eV": -0.8}, "Tl 6p": {"electrons_per_atom": 1.0, "centre_eV": null, "lower_mark_eV": null, "upper_mark_eV": -1.2}, "Bi 6s": {"electrons_per_atom": 2.0, "centre_eV": -9.93, "lower_mark_eV": -13.6, "upper_mark_eV": -2.6}, "Bi 6p": {"electrons_per_atom": 2.1, "centre_eV": null, "lower_mark_eV": null, "upper_mark_eV": -2.1}, "In 5s": {"electrons_per_atom": 0.9, "centre_eV": -6.18, "lower_mark_eV": -12.9, "upper_mark_eV": -4.2}, "In 5p": {"electrons_per_atom": 1.6, "centre_eV": null, "lower_mark_eV": null, "upper_mark_eV": -2.0}, "S 3p": {"electrons_per_atom": 4.6, "centre_eV": -2.43, "lower_mark_eV": -5.3, "upper_mark_eV": -0.7}}, "shares_within_0.3_eV_of_the_valence_band_top_percent": {"S 3p": 70, "Tl 6s": 17, "Bi 6s": 6, "Tl 6p": 2, "Bi 6p": 2, "In 5p": 1, "the rest": 3}, "shares_within_0.3_eV_of_the_conduction_band_bottom_percent": {"Tl 6p": 52, "Bi 6p": 17, "S 3p": 8, "In 5p": 3, "Tl 6s": 1, "the rest": 19}, "shares_of_the_highest_filled_state_percent": {"S 3p": 72, "Tl 6s": 19, "Bi 6p": 3, "In 5p": 2, "the rest": 4}, "shares_of_the_lowest_empty_state_percent": {"Tl 6p": 54, "Bi 6p": 18, "In 5p": 4, "S 3p": 4, "the rest": 20}}, "structure": {"cell": {"a": 6.971, "b": 12.025, "c": 7.738, "beta": 107.4}, "sites": [["Tl", "2a", 0, 0, 0], ["Tl", "4g", 0, 0.3295, 0], ["Bi", "4h", 0, 0.1664, 0.5], ["In", "2d", 0, 0.5, 0.5], ["S", "4i", 0.2551, 0, 0.7111], ["S", "8j", 0.2244, 0.3427, 0.7031]], "relaxed_in": "r²SCAN+rVV10", "starting_structure": "a calculated one from the Alexandria database"}, "ground_state": {"method": "r²SCAN+rVV10", "program": "our DFT code", "energy_above_hull_meV_per_atom": 7, "magnetic_order": "none"}, "notes_on_the_results": {"notes": ["Part of Tl 6p lies far down, among the s bands, which pull its lower mark down to −12.9 eV, and can pull its centre too, which comes out at −4.73 eV, so neither is given as a value.", "Part of Bi 6p lies far down, among the s bands, which pull its lower mark down to −11.7 eV, and can pull its centre too, which comes out at −4.26 eV, so neither is given as a value.", "Part of In 5p lies far down, among the s bands, which pull its lower mark down to −13.2 eV, and can pull its centre too, which comes out at −6.50 eV, so neither is given as a value."]}, "run_times": {"this_property": ["Our DFT code, r²SCAN+rVV10 single point with density of states (12 atoms, 100 k-points, 800-point k-mesh for the density of states): 19 s on 16 vCPUs (AMD EPYC)."]}}